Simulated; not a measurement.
{"formula": "Ca2MgAl3", "space_group": "R-3m", "property": "plasma frequency and Fermi velocity", "method": {"name": "r²SCAN", "program": "The DFT code and BoltzTraP2 26.3.1", "known_error": "In our tests on 28 metals, its plasma frequencies missed the measured ones by 13% in the median and were mostly too high, most of all in the magnets Fe and FeSn, at 1.7 and 2.6 times the measured."}, "notes": ["BoltzTraP2 interpolated the bands from 417 irreducible k-points. The sums over the Fermi surface are at 300 K, without spin–orbit coupling. The plasma frequency is Drude's, unscreened. All electrons are taken to have one mean free path λ, which isn't calculated. Correlations that make electrons heavier are left out."], "structure": {"cell": {"a": 5.782, "c": 14.069}, "sites": [["Ca", "6c", 0, 0, 0.3774], ["Mg", "3a", 0, 0, 0], ["Al", "9d", 0.5, 0, 0.5]], "relaxed_in": "r²SCAN", "starting_structure": "a calculated one from the Alexandria database"}, "values": {"plasma_frequency_eV": 5.84, "rms_fermi_velocity_1e5_m_per_s": 7.83, "resistivity_times_mean_free_path_1e-16_ohm_m2": 11.7, "lowest_plasma_frequency_eV": 4.81, "highest_plasma_frequency_eV": 6.29, "resistivity_times_mean_free_path_along_best_axis_1e-16_ohm_m2": 10.5, "resistivity_times_mean_free_path_along_worst_axis_1e-16_ohm_m2": 15.2}, "ground_state": {"method": "r²SCAN", "program": "dft", "energy_above_hull_meV_per_atom": 25, "magnetic_order": "none"}, "notes_on_the_results": {"notes": ["The plasma frequency is 6.29 eV in the ab plane and 4.81 along c, with a root mean square of 5.84. On their own k-mesh, these sums have 0.48 states per eV and atom at the Fermi level.", "The resistivity times λ is 10.5 × 10⁻¹⁶ Ω m² in the ab plane and 15.2 along c, with a harmonic mean of 11.7."]}, "run_times": {"this_property": ["r²SCAN single point with band energies, 2 runs (6 atoms, 7×7×7 k-mesh): 10 s (bands at 65 k-points) and 10 s (bands at 189 k-points) on 4 vCPUs (AMD EPYC).", "r²SCAN single point with band energies, 3 runs (6 atoms, 7×7×7 k-mesh): from 7 s to 7 s (both of those: bands at 320 k-points) on 16 vCPUs (AMD EPYC), summing to 21 s.", "BoltzTraP2, band interpolation and Boltzmann transport, 3 runs (6 atoms, 5 bands): from 11 s (65 irreducible k-points) to 15 s (189 irreducible k-points) on 4 vCPUs (Intel Xeon), summing to 39 s.", "Together these used 9.5 vCPU-minutes."]}}